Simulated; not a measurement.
{"formula": "Ag", "space_group": "R-3m", "property": "plasma frequency and Fermi velocity", "method": {"name": "r²SCAN", "program": "The DFT code and BoltzTraP2 26.3.1", "known_error": "In our tests on 28 metals, its plasma frequencies missed the measured ones by 13% in the median and were mostly too high, most of all in the magnets Fe and FeSn, at 1.7 and 2.6 times the measured."}, "notes": ["BoltzTraP2 interpolated the bands from 494 irreducible k-points. The sums over the Fermi surface are at 300 K, without spin–orbit coupling. The plasma frequency is Drude's, unscreened. All electrons are taken to have one mean free path λ, which isn't calculated. Correlations that make electrons heavier are left out."], "structure": {"cell": {"a": 2.897, "c": 21.42}, "sites": [["Ag", "3a", 0, 0, 0], ["Ag", "6c", 0, 0, 0.2223]], "relaxed_in": "r²SCAN", "starting_structure": "a calculated one from the Open Quantum Materials Database"}, "values": {"plasma_frequency_eV": 9.21, "rms_fermi_velocity_1e5_m_per_s": 14.4, "resistivity_times_mean_free_path_1e-16_ohm_m2": 8.56, "lowest_plasma_frequency_eV": 9.2, "highest_plasma_frequency_eV": 9.23, "resistivity_times_mean_free_path_along_best_axis_1e-16_ohm_m2": 8.28, "resistivity_times_mean_free_path_along_worst_axis_1e-16_ohm_m2": 9.19}, "measured": ["Measured on Ag (Fm-3m): plasma energy 9.01 eV.", "Measured on Ag (Fm-3m): plasma energy 9.2 eV (Drude fit with constant interband permittivity).", "Measured on Ag (Fm-3m): plasma energy 9.1 eV (Drude, interband term separate)."], "ground_state": {"method": "r²SCAN", "program": "dft", "energy_above_hull_meV_per_atom": 0, "magnetic_order": "none"}, "notes_on_the_results": {"notes": ["The plasma frequency is 9.20 eV in the ab plane and 9.23 along c, with a root mean square of 9.21. On their own k-mesh, these sums have 0.27 states per eV and atom at the Fermi level.", "The resistivity times λ is 8.28 × 10⁻¹⁶ Ω m² in the ab plane and 9.19 along c, with a harmonic mean of 8.56."]}, "run_times": {"this_property": ["r²SCAN single point with band energies, 3 runs (3 atoms, 1,024 k-points): from 8 s (bands at 169 k-points) to 11 s (bands at 320 k-points) on 4 vCPUs (AMD EPYC), summing to 30 s.", "BoltzTraP2, band interpolation and Boltzmann transport, 2 runs (3 atoms, 3 bands): 9 s (169 irreducible k-points) and 9 s (494 irreducible k-points) on 4 vCPUs (AMD EPYC).", "Together these used 3.2 vCPU-minutes."]}}